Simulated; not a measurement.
{"material": "Pd(111) on CaMoO₄(112) (scheelite structure)", "family": "metal films on oxides and halides", "design": {"metal": "Pd(111)", "substrate": "CaMoO4(112)"}, "interface": "Pd(111) on CaMoO₄(112) (scheelite structure)", "metal_structure": "fcc", "model": "A clean film on a clean face, at 0 K. It is strained to a common cell with at least six of its atoms to a layer, and never to a smaller one or a multiple of that, even where the two lattices match, so it usually meets the face at many different sites. The work of adhesion is the work to part them, or twice the metal's surface energy if that is less. The contact angle follows from it by the Young–Dupré equation.", "method": "r²SCAN+rVV10 with PAW at 450 eV, in the DFT code. The learned potential PET-MAD searched for the face's reconstruction and the film's placing, and DFT relaxed the lowest that it found, with the ceramic's lower half held and the film's outer layers rigid. There is no dipole correction. Each material's crystal and surface energy, and an insulator's band edges, were calculated once beforehand, and aren't among this design's timed runs.", "check_against_measurements": {"summary": "The work of adhesion was compared with published wetting, mostly read at second hand (Harding 1970, Ogino 1973, Li 1992, Gladkikh 2015, and others). Nearly all is of liquid drops, whose works were divided by 0.78, the median ratio of the liquids' measured tensions to the calculated surface energies. On 46 pairs, changes were 0.73 J/m² off, against 0.84 for predicting none, but changes of substrate alone were no better than predicting none, and Fe, Co and Ni on silica came out about 1 J/m² too low. So the least change is supported only for a change of metal. A single contact angle, fitted to all pairs, does better, at 0.60. Pairs that reacted in the laboratory were left out, though some are allowed here, such as Ti on MgO. The angle was not scored, and the height and the barrier are unchecked. Three pairs that were found later, on Y₂O₃ and BaTiO₃, were missed by 0.4 to 0.6 J/m², and leave those figures nearly as they are. Only 16 of the listed crystals were compared, so the rest are unchecked, as are films of Sb, Bi and compounds.", "properties": {"work of adhesion": {"bar": "missed, with an error in a change of 0.73 J/m² where at most 0.45 was allowed, and 73% of signs right where 80% were needed", "least_change_taken_as_resolved": "0.8 J/m²"}}, "failed": {"a work of adhesion's change between two substrates": "an error in a change of 0.68 J/m², against a bar of 0.45 and 0.60 for predicting no change"}}, "warnings": ["There is no Hubbard U, and no spin unless the metal is a magnet, so electrons that pass to the oxide's cations are poorly described."], "work_of_adhesion_J_per_m2": 0.77, "work_to_part_J_per_m2": 0.77, "work_to_part_before_sides_relax_J_per_m2": 0.93, "work_to_part_by_PET_MAD_J_per_m2": 0.5, "given_back_as_sides_relax_J_per_m2": {"film": 0.04, "ceramic": 0.12}, "contact_angle_degrees": 126, "metal_surface_energy_J_per_m2": 1.89, "ceramic_surface_energy_mean_of_both_faces_J_per_m2": 0.8, "first_layer_above_highest_ceramic_atom_angstrom": 1.55, "first_layer_to_nearest_ceramic_atom": {"Pd–O": {"least_angstrom": 1.99, "mean_angstrom": 2.75, "film_atoms": 15, "film_atoms_near_the_least": 4, "near_means_within_angstrom": 0.35}, "Pd–Ca": {"least_angstrom": 3.16, "mean_angstrom": 3.79, "film_atoms": 15, "film_atoms_near_the_least": 4, "near_means_within_angstrom": 0.35}, "Pd–Mo": {"least_angstrom": 3.37, "mean_angstrom": 3.9, "film_atoms": 15, "film_atoms_near_the_least": 7, "near_means_within_angstrom": 0.35}}, "in_the_top_angstrom_of_a_cell_of_the_bare_face": "2 O", "area_angstrom2": 99.2, "film_principal_strains": [0.029, -0.0197], "angle_as_laid_between_film_shortest_in_plane_bond_and_face_shortest_repeat_degrees": 0.0, "k_mesh": [3, 3, 1], "electron_barrier_with_HSE06_edges_eV": 1.35, "ceramic_HSE06_gap_on_its_mesh_eV": 4.86, "barrier_range_over_the_middle_atoms_eV": 0.59, "barrier_definition": "The bulk's HSE06 conduction edge, lined up on the electrostatic potential at the slab's middle atoms, less the slab's r²SCAN+rVV10 Fermi level. The range is the span of those atoms' line-ups. That span is between single sites of a thin, relaxed slab, and isn't the mean's error. In 173 test designs the innermost atoms alone moved the mean by at most about 0.25 eV.", "bulk_HSE06_and_r2SCAN_edges_seconds_on_16_CPUs": 61, "crystals": ["CaMoO₄ is indexed in I41/a, with a = 5.202 Å, c = 11.306 Å, as DFT relaxed it. It started from the Crystallography Open Database's entry 1570754, which PET-MAD relaxed first."], "structure_relaxed_by_PET_MAD": {"cell_angstrom": [[-7.357, 6.744, 0.0], [-7.357, -6.744, 0.0], [0.0, 0.0, 28.843]], "elements": ["O", "O", "O", "O", "O", "O", "O", "O", "Ca", "Ca", "Ca", "Ca", "Mo", "Mo", "Mo", "Mo", "O", "O", "O", "O", "O", "O", "O", "O", "O", "O", "O", "O", "O", "O", "O", "O", "Ca", "Ca", "Ca", "Ca", "Mo", "Mo", "Mo", "Mo", "O", "O", "O", "O", "O", "O", "O", "O", "O", "O", "O", "O", "O", "O", "O", "O", "Ca", "Ca", "Ca", "Ca", "Mo", "Mo", "Mo", "Mo", "O", "O", "O", "O", "O", "O", "O", "O", "Pd", "Pd", "Pd", "Pd", "Pd", "Pd", "Pd", "Pd", "Pd", "Pd", "Pd", "Pd", "Pd", "Pd", "Pd", "Pd", "Pd", "Pd", "Pd", "Pd", "Pd", "Pd", "Pd", "Pd", "Pd", "Pd", "Pd", "Pd", "Pd", "Pd", "Pd", "Pd", "Pd", "Pd", "Pd", "Pd", "Pd", "Pd", "Pd", "Pd", "Pd", "Pd", "Pd", "Pd", "Pd", "Pd", "Pd", "Pd", "Pd", "Pd", "Pd", "Pd", "Pd", "Pd", "Pd", "Pd", "Pd", "Pd", "Pd", "Pd"], "positions_angstrom": [[-9.052, -0.825, 5.5], [-1.695, -0.825, 5.5], [-8.756, -4.53, 6.372], [-8.756, 2.214, 6.372], [-6.949, 4.402, 6.59], [-6.949, -2.342, 6.59], [-5.829, 1.802, 6.787], [-5.829, -4.943, 6.787], [-13.003, -0.516, 7.315], [-5.646, -0.516, 7.315], [-3.587, 2.626, 7.288], [-10.944, 2.626, 7.288], [-9.242, -0.638, 7.173], [-1.885, -0.638, 7.173], [-7.3, -3.962, 7.171], [-7.3, 2.782, 7.171], [-3.403, 0.334, 7.366], [-10.76, 0.334, 7.366], [-9.671, -2.236, 7.869], [-9.671, 4.508, 7.869], [-7.758, 0.045, 7.966], [-0.401, 0.045, 7.966], [-5.136, 4.104, 8.541], [-5.136, -2.64, 8.541], [-7.632, -3.972, 8.938], [-7.632, 2.772, 8.938], [-5.15, 0.11, 9.483], [-12.507, 0.11, 9.483], [-3.348, 2.328, 9.581], [-10.704, 2.328, 9.581], [-9.581, -0.264, 10.025], [-2.224, -0.264, 10.025], [-9.196, -2.646, 10.274], [-9.196, 4.098, 10.274], [-7.357, -6.019, 10.274], [-7.357, 0.726, 10.274], [-5.518, 4.098, 10.274], [-5.518, -2.646, 10.274], [-3.678, 0.726, 10.274], [-11.035, 0.726, 10.274], [-6.968, 5.094, 10.635], [-6.968, -1.655, 10.606], [-5.832, 2.506, 10.989], [-5.835, -4.239, 10.997], [-11.404, -2.047, 11.076], [-4.064, -2.034, 11.089], [-8.925, -4.682, 11.732], [-8.87, 2.08, 11.649], [-4.031, 0.73, 12.018], [-11.382, 0.712, 12.022], [-8.79, -1.978, 12.651], [-8.861, 4.792, 12.51], [-6.852, 0.338, 12.64], [-14.252, 0.324, 12.589], [-5.781, 4.454, 13.145], [-5.837, -2.298, 13.203], [-5.543, 2.167, 13.376], [-5.575, -4.613, 13.355], [-10.942, -1.357, 13.349], [-3.607, -1.406, 13.323], [-9.284, -4.708, 13.477], [-9.226, 2.076, 13.397], [-7.287, -1.254, 13.304], [-7.297, 5.425, 13.144], [-3.349, 3.082, 13.848], [-10.723, 3.013, 13.728], [-2.394, 0.454, 14.112], [-9.494, 0.43, 13.961], [-7.787, -4.248, 14.332], [-7.791, 2.717, 14.242], [-7.405, -1.002, 15.038], [-7.593, 5.651, 14.821], [-20.154, 1.862, 16.598], [-17.696, 0.521, 16.5], [-22.598, 5.941, 16.774], [-20.126, 4.57, 16.591], [-22.633, 0.536, 16.674], [-20.102, -0.826, 16.59], [-17.71, -2.192, 16.603], [-22.604, 3.202, 16.547], [-25.092, -0.821, 16.608], [-22.658, -2.207, 16.725], [-20.122, -3.52, 16.604], [-25.098, 1.874, 16.586], [-17.755, 3.218, 16.522], [-22.564, -4.847, 16.532], [-27.471, 0.523, 16.56], [-21.028, 3.212, 18.85], [-18.558, 1.858, 18.833], [-16.116, 0.53, 18.852], [-20.993, 5.911, 18.901], [-23.473, 1.862, 18.845], [-21.011, 0.514, 18.879], [-18.561, -0.821, 18.833], [-23.475, 4.545, 18.88], [-25.936, 0.521, 18.869], [-23.492, -0.829, 18.913], [-21.007, -2.181, 18.89], [-25.928, 3.214, 18.874], [-25.928, -2.195, 18.854], [-23.486, -3.53, 18.834], [-21.036, -4.882, 18.842], [-21.89, 4.559, 21.097], [-19.438, 3.21, 21.097], [-16.985, 1.862, 21.097], [-14.533, 0.513, 21.097], [-24.342, 3.21, 21.097], [-21.89, 1.862, 21.097], [-19.438, 0.513, 21.097], [-16.985, -0.836, 21.097], [-26.794, 1.862, 21.097], [-24.342, 0.513, 21.097], [-21.89, -0.836, 21.097], [-19.438, -2.185, 21.097], [-26.794, -0.836, 21.097], [-24.342, -2.185, 21.097], [-21.89, -3.534, 21.097], [-20.255, 1.862, 23.344], [-17.803, 0.513, 23.344], [-22.707, 5.908, 23.344], [-20.255, 4.559, 23.344], [-22.707, 0.513, 23.344], [-20.255, -0.836, 23.344], [-17.803, -2.185, 23.344], [-22.707, 3.21, 23.344], [-25.16, -0.836, 23.344], [-22.707, -2.185, 23.344], [-20.255, -3.534, 23.344], [-25.16, 1.862, 23.344], [-17.803, 3.21, 23.344], [-22.707, -4.883, 23.344], [-27.612, 0.513, 23.344]]}, "structure_relaxed_by_DFT": {"cell_angstrom": [[-7.357, 6.744, 0.0], [-7.357, -6.744, 0.0], [0.0, 0.0, 28.843]], "elements": ["O", "O", "O", "O", "O", "O", "O", "O", "Ca", "Ca", "Ca", "Ca", "Mo", "Mo", "Mo", "Mo", "O", "O", "O", "O", "O", "O", "O", "O", "O", "O", "O", "O", "O", "O", "O", "O", "Ca", "Ca", "Ca", "Ca", "Mo", "Mo", "Mo", "Mo", "O", "O", "O", "O", "O", "O", "O", "O", "O", "O", "O", "O", "O", "O", "O", "O", "Ca", "Ca", "Ca", "Ca", "Mo", "Mo", "Mo", "Mo", "O", "O", "O", "O", "O", "O", "O", "O", "Pd", "Pd", "Pd", "Pd", "Pd", "Pd", "Pd", "Pd", "Pd", "Pd", "Pd", "Pd", "Pd", "Pd", "Pd", "Pd", "Pd", "Pd", "Pd", "Pd", "Pd", "Pd", "Pd", "Pd", "Pd", "Pd", "Pd", "Pd", "Pd", "Pd", "Pd", "Pd", "Pd", "Pd", "Pd", "Pd", "Pd", "Pd", "Pd", "Pd", "Pd", "Pd", "Pd", "Pd", "Pd", "Pd", "Pd", "Pd", "Pd", "Pd", "Pd", "Pd", "Pd", "Pd", "Pd", "Pd", "Pd", "Pd", "Pd", "Pd"], "positions_angstrom": [[-9.052, -0.825, 5.5], [-1.695, -0.825, 5.5], [-8.756, -4.53, 6.372], [-8.756, 2.214, 6.372], [-6.949, 4.402, 6.59], [-6.949, -2.342, 6.59], [-5.829, 1.802, 6.787], [-5.829, -4.943, 6.787], [-13.003, -0.516, 7.315], [-5.646, -0.516, 7.315], [-3.587, 2.626, 7.288], [-10.944, 2.626, 7.288], [-9.242, -0.638, 7.173], [-1.885, -0.638, 7.173], [-7.3, -3.962, 7.171], [-7.3, 2.782, 7.171], [-3.403, 0.334, 7.366], [-10.76, 0.334, 7.366], [-9.671, -2.236, 7.869], [-9.671, 4.508, 7.869], [-7.758, 0.045, 7.966], [-0.401, 0.045, 7.966], [-5.136, 4.104, 8.541], [-5.136, -2.64, 8.541], [-7.632, -3.972, 8.938], [-7.632, 2.772, 8.938], [-5.15, 0.11, 9.483], [-12.507, 0.11, 9.483], [-3.348, 2.328, 9.581], [-10.704, 2.328, 9.581], [-9.581, -0.264, 10.025], [-2.224, -0.264, 10.025], [-9.196, -2.646, 10.274], [-9.196, 4.098, 10.274], [-7.357, -6.019, 10.274], [-7.357, 0.726, 10.274], [-5.518, 4.098, 10.274], [-5.518, -2.646, 10.274], [-3.678, 0.726, 10.274], [-11.035, 0.726, 10.274], [-6.976, 5.096, 10.614], [-6.973, -1.655, 10.582], [-5.82, 2.496, 10.953], [-5.821, -4.247, 10.975], [-11.395, -2.035, 11.048], [-4.067, -2.015, 11.078], [-8.908, -4.685, 11.653], [-8.872, 2.07, 11.58], [-4.022, 0.742, 12.015], [-11.378, 0.712, 12.016], [-8.792, -1.983, 12.61], [-8.874, 4.782, 12.471], [-6.828, 0.337, 12.582], [-14.246, 0.32, 12.558], [-5.763, 4.425, 13.029], [-5.832, -2.305, 13.134], [-5.538, 2.162, 13.391], [-5.573, -4.62, 13.374], [-10.926, -1.382, 13.352], [-3.593, -1.425, 13.357], [-9.261, -4.724, 13.406], [-9.22, 2.058, 13.332], [-7.277, -1.255, 13.25], [-7.283, 5.397, 13.069], [-3.328, 3.055, 13.796], [-10.719, 2.985, 13.676], [-2.319, 0.42, 14.026], [-9.445, 0.403, 13.882], [-7.772, -4.234, 14.259], [-7.78, 2.715, 14.152], [-7.341, -0.988, 14.987], [-7.516, 5.566, 14.757], [-20.139, 1.857, 16.53], [-17.679, 0.524, 16.43], [-22.612, 5.958, 16.672], [-20.116, 4.567, 16.545], [-22.629, 0.539, 16.588], [-20.067, -0.83, 16.518], [-17.679, -2.192, 16.545], [-22.582, 3.195, 16.469], [-25.08, -0.818, 16.539], [-22.662, -2.212, 16.632], [-20.105, -3.517, 16.555], [-25.072, 1.877, 16.53], [-17.742, 3.214, 16.458], [-22.555, -4.843, 16.462], [-27.464, 0.531, 16.508], [-21.034, 3.21, 18.771], [-18.56, 1.857, 18.756], [-16.119, 0.525, 18.768], [-21.001, 5.912, 18.81], [-23.472, 1.864, 18.772], [-21.018, 0.511, 18.791], [-18.559, -0.817, 18.753], [-23.469, 4.54, 18.8], [-25.937, 0.526, 18.791], [-23.493, -0.823, 18.827], [-21.017, -2.172, 18.797], [-25.932, 3.218, 18.803], [-25.925, -2.196, 18.776], [-23.488, -3.526, 18.763], [-21.046, -4.878, 18.765], [-21.913, 4.561, 21.006], [-19.461, 3.212, 21.006], [-17.009, 1.864, 21.006], [-14.556, 0.515, 21.006], [-24.365, 3.212, 21.006], [-21.913, 1.864, 21.006], [-19.461, 0.515, 21.006], [-17.009, -0.834, 21.006], [-26.818, 1.864, 21.006], [-24.365, 0.515, 21.006], [-21.913, -0.834, 21.006], [-19.461, -2.183, 21.006], [-26.818, -0.834, 21.006], [-24.365, -2.183, 21.006], [-21.913, -3.532, 21.006], [-20.278, 1.864, 23.253], [-17.826, 0.515, 23.253], [-22.73, 5.91, 23.253], [-20.278, 4.561, 23.253], [-22.73, 0.515, 23.253], [-20.278, -0.834, 23.253], [-17.826, -2.183, 23.253], [-22.73, 3.212, 23.253], [-25.183, -0.834, 23.253], [-22.73, -2.183, 23.253], [-20.278, -3.532, 23.253], [-25.183, 1.864, 23.253], [-17.826, 3.212, 23.253], [-22.73, -4.881, 23.253], [-27.635, 0.515, 23.253]]}, "run_times": ["search of a film's placings with PET-MAD (132 atoms): 102 s on 16 vCPUs (Intel Xeon).", "r²SCAN+rVV10 relaxation of a slab, 5 runs (60 to 132 atoms): 40 to 375 s each on 16 vCPUs (AMD EPYC).", "r²SCAN+rVV10 levels of a slab (132 atoms): 130 s on 16 vCPUs (AMD EPYC)."]}